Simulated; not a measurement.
{"formula": "MgS", "space_group": "F-43m", "property": "relaxed structure and formation energy", "method": {"name": "r²SCAN", "program": "dft", "known_error": "On compounds other than oxides and halides in our tests, it missed measured formation enthalpies by 0.06 eV per atom and volumes by 1.6% on average. Its competing phases and elements may have used one too. Put on one zero, their energies agreed within 0.13 meV per atom in nine of ten, but about one magnetic run in fifty ended in another state."}, "notes": ["A learned potential took the relaxation's first steps, and DFT finished it. No distortion of lower symmetry was looked for, except any that an order of spins or orbitals brings, so the crystal may be unstable against one.", "The hull is built from a list of measured and predicted phases of these elements, in the same method. Most of those were relaxed by a learned potential and then loosely by DFT, which in a few left the potential's cell as it was.", "The formation energy is relative to hcp Mg and orthorhombic S₈.", "The gap in r²SCAN is typically 20 to 30% too narrow, by our tests."], "structure": {"cell": {"a": 5.663}, "sites": [["Mg", "4a", 0, 0, 0], ["S", "4c", 0.25, 0.25, 0.25]], "relaxed_in": "r²SCAN", "before_relaxation": {"source": "a calculated one from the Open Quantum Materials Database", "space_group": "F-43m", "cell": {"a": 5.68}, "sites": [["Mg", "4a", 0, 0, 0], ["S", "4c", 0.25, 0.25, 0.25]]}}, "values": {"formation_energy_eV_per_atom": -1.645, "energy_above_hull_meV_per_atom": 31, "cohesive_energy_eV_per_atom": 3.98, "band_gap_eV": 4.14, "gap_is_direct": true, "least_direct_gap_eV": 4.14, "density_g_per_cm3": 2.06, "volume_Å3_per_atom": 22.7, "magnetic_order": "none", "dimensions_of_bonding": 3, "is_polar": false, "nearest_neighbours_Å": {"Mg–S": 2.45}, "neighbours": {"Mg": "4 S at 2.45 Å [MgS₄ tetrahedron]", "S": "4 Mg at 2.45 Å"}, "lowest_mixture_of_other_formulas": [{"formula": "MgS2", "space_group": "Pa-3", "share_of_atoms": 0.75, "formation_energy_eV_per_atom": -1.113, "structure_is_by_analogy": true}, {"formula": "Mg", "share_of_atoms": 0.25}], "energy_above_that_mixture_meV_per_atom": -810}, "measured": ["Measured on MgS (Fm-3m): cohesive energy 4.04 eV per atom (with the zero-point energy taken out).", "Measured on MgS (Fm-3m): cohesive energy 185 kcal/mol (six-coordinate structure).", "Measured on MgS (Fm-3m): cohesive energy 739 kJ/mol, or 3.83 eV per atom (heats of formation).", "Measured on MgS (Fm-3m): density 2.68 g/cm³ (pycnometry).", "Measured on MgS (cubic, Fm-3m): density 2.68 g/cm³ (298 K).", "Measured on MgS (Fm-3m): density 2.66 g/cm³ (calculated from X-ray cell).", "Measured on MgS (rock-salt, Fm-3m): formation enthalpy -351 kJ/mol (298 K).", "Measured on MgS (Fm-3m): formation enthalpy -346 kJ/mol (298.15 K).", "Measured on MgS (niningerite, Fm-3m): formation enthalpy -348 kJ/mol (298.15 K).", "Measured on MgS (Fm-3m): volume 17.61 Å³/atom (diffraction)."], "notes_on_the_results": {"notes": ["Through its 4 S, Mg shares corners with 12 Mg (Mg–S–Mg 109°).", "The crystal lies 31 meV per atom above another structure of this formula, a measured one (COD 9008672) in space group Fm-3m. That structure has a formation energy of −1.677 eV per atom and 17.7 Å³ per atom, and is listed with 2 atoms in its primitive cell. On its own mesh of k-points, that structure's gap is 3.5 eV in r²SCAN.", "No moments survive from a start with parallel spins.", "The band gap is direct, at Γ."]}, "run_times": {"relaxation_and_ground_state": ["r²SCAN single point, 2 runs (2 atoms): 3 s (6×6×6 k-mesh, spin-polarised) and 5 s (9×9×9 k-mesh) on 4 vCPUs.", "r²SCAN relaxation (2 atoms, 6×6×6 k-mesh, 2 steps): 4 s on 4 vCPUs (Intel Xeon Platinum 8488C).", "r²SCAN single point with band energies, 4 runs (2 atoms, 6×6×6 k-mesh): from 3 s (bands at 51 k-points) to 6 s (bands at 9 k-points) on 4 vCPUs, summing to 15 s.", "Together these used 1.8 vCPU-minutes."]}}